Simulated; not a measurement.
{"formula": "HgTe", "space_group": "P3_221", "property": "lattice thermal conductivity", "of": {"temperature_K": 300}, "method": {"name": "the phonons' Boltzmann equation with three-phonon, four-phonon and isotope scattering, and wave-like tunnelling between branches, on forces from r²SCAN+rVV10", "program": "The DFT code, phono3py 4.13 and FourPhonon 1.3, with our own scripts for the force constants", "known_error": "In our tests near 300 K, some in PBEsol, crystals that were too anharmonic for this method or had imaginary modes came out at 0.3 to 4 times the measured value."}, "notes": ["Wavevectors q are in the reciprocal axes of the conventional cell.", "The values leave out spin–orbit coupling.", "The remaining notes are on the crystal's structure and ground state.", "Without spin–orbit coupling, a narrow gap in r²SCAN+rVV10 of a compound of Sb, Te, Hg or Tl can be too wide as well as too narrow."], "caution": "Some of these results are doubtful; see the notes after them.", "values": {"conductivity_W_per_m_K": null}, "structure": {"cell": {"a": 4.558, "c": 10.284}, "sites": [["Hg", "3a", 0.3374, 0, "2/3"], ["Te", "3b", 0.4695, 0, "1/6"]], "relaxed_in": "r²SCAN+rVV10", "starting_structure": "a calculated one from the Materials Project"}, "ground_state": {"method": "r²SCAN+rVV10", "program": "dft", "energy_above_hull_meV_per_atom": 9, "magnetic_order": "none"}, "notes_on_the_results": {"notes": ["The conductivity isn't settled, since at 300 K the calculated widths of its phonons are on average 8.6% of their frequencies, and we trust this perturbation theory only up to 8%. Without four-phonon scattering, whose calculated rates are unsure once they are so high, the mean width would be 4.8%. The fitted force constants give no imaginary phonon.", "The solution itself came to 0.32 W/(m K), as a mean over directions. That and the figures below may be far off, and count as no values. In our tests, crystals that were too anharmonic mostly came out at 0.4 to 0.9 times their measured conductivities, but CuI at 4 times. The force constants were fitted to the forces in 186 randomly displaced supercells, with Born charges found by perturbation theory with r²SCAN.", "By direction, the solution came to 0.28 W/(m K) in the plane of a and b, and 0.40 along c.", "The heat capacity is 1.32 MJ/(m³ K). In displacements as large as classical thermal motion's, the cubic forces are 23% of the harmonic ones. The strongest bonds set that figure, which says little of a loosely held atom. Over all the modes, most of which carry little heat, the phonons' widths are on average 8.6% of their frequencies, and would be 4.8% without four-phonon scattering. Four-phonon collisions make 35% of the scattering of those that carry the heat.", "Half of the heat is carried by phonons below 18 cm⁻¹, and nine tenths below 85, in a spectrum that reaches 180 and whose widest gap runs from 134 to 157. Half is carried by free paths of over 5.6 nm, in modes that hold 1.0% of the heat capacity. Half is carried by phonons that are faster than 1.1 km/s, and half by those that live longer than 5.0 ps. These medians follow whichever modes still carry the heat, so more scattering can raise them.", "By frequency, in steps of 20 cm⁻¹ from zero, the shares of the heat are 53, 23, 10, 2, 3 and 4%, with 5% above 120. By branch, counted from the lowest at each wavevector, the first 6 carry 22, 25, 15, 3, 3 and 3%, and the other 12 together 28%.", "These are the 8 modes with the largest shares of the heat on this mesh of 2,023 wavevectors, each with its number of equivalent wavevectors, its frequency, speed and lifetime, and their joint share: branch 3 at q = (1/17, 0, 0), ×6, 11 cm⁻¹, 2.4 km/s, 15 ps, 4.6%; branch 2 at q = (1/17, 0, 1/7), ×6, 8 cm⁻¹, 1.4 km/s, 45 ps, 3.9%; branch 2 at q = (1/17, 0, 0), ×6, 7 cm⁻¹, 1.6 km/s, 27 ps, 3.9%; branch 1 at q = (1/17, 0, 0), ×6, 6 cm⁻¹, 1.5 km/s, 27 ps, 3.2%; branch 1 at q = (0, 1/17, 1/7), ×6, 8 cm⁻¹, 1.4 km/s, 31 ps, 2.8%; branch 1 at q = (1/17, 1/17, 1/7), ×12, 11 cm⁻¹, 1.5 km/s, 13 ps, 2.4%; branch 2 at q = (1/17, 1/17, 1/7), ×12, 12 cm⁻¹, 1.6 km/s, 12 ps, 2.3%; branch 3 at q = (0, 0, 1/7), ×2, 11 cm⁻¹, 2.3 km/s, 17 ps, 1.6%. The modes nearest Γ also stand for the longer waves that the mesh misses, so their shares, and those of the lowest frequencies, depend on the mesh. The four-phonon rates are sampled at random, so the lifetime and share of a mode that is scattered mostly that way can be far off.", "It would be 45% higher without four-phonon scattering, the same with one isotope of each element, and the same by relaxation times. Tunnelling between modes gives 33% of it, or 0.11 W/(m K), which is left out of the shares of the heat above. Tunnelling isn't calculated again for any figure in grains, with one isotope or without four-phonon scattering. Our own correction for the longest sound waves, which phono3py's mesh samples poorly, gives 8% of the conductivity. In grains of 100 nm, whose walls scatter every phonon, it is 0.29 W/(m K), or 91% as much.", "At 300 K its phonons are strongly damped. Heat then also shifts their frequencies, which is left out, and can change the value by a third or more.", "A separate calculation of its harmonic spectrum, by frozen waves, found no imaginary mode at its own wavevectors.", "The remaining notes are on the crystal's structure and ground state.", "The crystal lies 9 meV per atom above another structure of this formula, a measured one (COD 1537778) in space group F-43m."]}, "run_times": {"this_property": ["Drawing of randomly displaced supercells: 1 s on 4 vCPUs (AMD EPYC).", "r²SCAN+rVV10 single point, 140 runs: from 6 s (18 atoms, 2×2×2 k-mesh) to 2.4 min (30 atoms, 2×2×2 k-mesh) on 4 vCPUs, summing to 63 min.", "r²SCAN+rVV10 single point, 50 runs (30 atoms): from 6 s (2×2×2 k-mesh) to 29 s (8 k-points) on 16 vCPUs, summing to 9.3 min.", "r²SCAN DFPT permittivity and Born charges with their ground state (6 atoms, 144 k-points, 576-point k-mesh for the density and further k-points of its own for the field's response): 2.8 min on 4 vCPUs (Intel Xeon Gold 6455B).", "phono3py and FourPhonon, phonon Boltzmann transport with three-phonon scattering and randomly sampled four-phonon processes, after a fit of force constants to given forces (6 atoms, 2,023 three-phonon q-points): 3.0 min on 16 vCPUs (AMD EPYC).", "Together these used 7.7 vCPU-hours."]}}